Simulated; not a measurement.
{"formula": "Cu2Cr3TaS8", "space_group": "R-3m", "property": "relaxed structure and formation energy", "method": {"name": "r²SCAN", "program": "dft", "known_error": "On compounds other than oxides and halides in our tests, it missed measured formation enthalpies by 0.06 eV per atom and volumes by 1.6% on average. Its competing phases and elements may have used any of our builds. Put on one zero, their energies agreed within 0.13 meV per atom in nine of ten, but about one magnetic run in fifty ended in another state."}, "notes": ["The values with spin–orbit coupling rest on a further run, with no atom moved and the spins started along c. All the others leave it out.", "The hull is built from a list of measured and predicted phases of these elements, in the same method. Most of those were relaxed by a learned potential and then loosely by DFT, which in a few left the potential's cell as it was.", "In our tests the cohesive energies of 22 transition metals missed by 0.4 eV per atom on average, and a compound carries its elements' errors in proportion.", "A label such as S1 counts that element's sites, in the structure's order.", "The formation energy is relative to fcc Cu, antiferromagnetic bcc Cr, bcc Ta and orthorhombic S₈.", "The relaxed crystal is itself among the listed phases, one from the Materials Project.", "Its gap is called direct or indirect in the zone of the magnetic cell, which is twice as large as the crystal's primitive cell and folds its bands.", "r²SCAN can choose the wrong magnetic order, or give one to a crystal that really has none."], "caution": "Some of these results are doubtful; see the notes after them.", "structure": {"cell": {"a": 7.084, "c": 16.985}, "sites": [["Cu", "6c", 0, 0, 0.3729], ["Cr", "9d", 0.5, 0, 0.5], ["Ta", "3a", 0, 0, 0], ["S", "6c", 0, 0, 0.2408], ["S", "18h", 0.1599, 0.8401, 0.0862]], "relaxed_in": "r²SCAN", "before_relaxation": {"source": "a calculated one from the Materials Project", "space_group": "R-3m", "cell": {"a": 7.14, "c": 16.875}, "sites": [["Cu", "6c", 0, 0, 0.3742], ["Cr", "9d", 0.5, 0, 0.5], ["Ta", "3a", 0, 0, 0], ["S", "6c", 0, 0, 0.2404], ["S", "18h", 0.1597, 0.8403, 0.0871]]}}, "values": {"formation_energy_eV_per_atom": -0.968, "energy_above_hull_meV_per_atom": 0, "cohesive_energy_eV_per_atom": 4.53, "band_gap_eV": 0.06, "gap_is_direct": true, "least_direct_gap_eV": 0.06, "density_g_per_cm3": 4.86, "volume_Å3_per_atom": 17.58, "magnetic_order": "antiferromagnetic", "kind_of_order_is_decided_in_this_method": true, "net_moment_μB_per_formula_unit": 0.0, "formation_energy_with_spin_orbit_eV_per_atom": -0.967, "band_gap_with_spin_orbit_eV": 0.0, "dimensions_of_bonding": 3, "is_polar": false, "nearest_neighbours_Å": {"Cu–S": 2.24, "Cr–S": 2.4, "Ta–S": 2.45}, "neighbours": {"Cu": "4 S (1 at 2.24 and 3 at 2.27 Å) [CuS₄ tetrahedron]", "Cr": "6 S (2 at 2.40 and 4 at 2.43 Å) [CrS₆ octahedron, angles 86 to 94°]", "Ta": "6 S at 2.45 Å [TaS₆ octahedron]", "S1": "1 Cu at 2.24 Å and 3 Cr at 2.40 Å", "S2": "1 Cu at 2.27 Å, 2 Cr at 2.43 Å and 1 Ta at 2.45 Å"}, "shortest_distances_of_other_pairs_Å": {"Cr–Ta": 3.49, "Cr–Cr": 3.54}, "lowest_mixture_of_other_formulas": [{"formula": "CuCr2S4", "space_group": "Fd-3m", "share_of_atoms": 0.7, "formation_energy_eV_per_atom": -0.89, "structure_is_from": "the Materials Project"}, {"formula": "CrTa4S8", "space_group": "P6_3/mmc", "share_of_atoms": 0.186, "formation_energy_eV_per_atom": -1.265, "structure_is_by_analogy": true}, {"formula": "Cu3TaS4", "space_group": "P-43m", "share_of_atoms": 0.114, "formation_energy_eV_per_atom": -0.722, "structure_is_from": "the Materials Project"}], "energy_above_that_mixture_meV_per_atom": -28}, "notes_on_the_results": {"notes": ["A learned potential took the relaxation's first steps, and DFT finished it. Its relaxation looked for no distortion of lower symmetry, except any that an order of spins or orbitals brings. A separate calculation of its harmonic phonons, in the same method, gave an imaginary mode. That may mean that the crystal would distort at 0 K, but in a metal or a magnet it can also be only an error of that calculation. These values are for the structure as given.", "Through its 4 S, Cu shares corners with 9 Cr and 3 Ta. Through its 6 S, Cr shares edges with 4 Cr and 2 Ta, and corners with 6 Cu. Through its 6 S, Ta shares edges with 6 Cr, and corners with 6 Cu.", "Another structure of this formula, one from the Materials Project in space group Pmna, lies 4 meV per atom below the crystal, which counts as a tie, and has nearly the same volume.", "With spin–orbit coupling any gap is at most 0.05 eV.", "Calculated moments can open a gap as narrow as this crystal's in one that is really a metal, as r²SCAN's do in TaSe₂, though a real gap may also be wider."]}, "run_times": {"relaxation_and_ground_state": ["The learned potential PET-OMat, first guess at the structure, which DFT may not use (14 atoms): 7 s on 4 vCPUs (AMD EPYC).", "r²SCAN single point, 3 runs (14 atoms): from 10 s (5×5×5 k-mesh, light settings) to 14 s (5×5×5 k-mesh, spin-polarised, light settings) on 4 vCPUs (AMD EPYC), summing to 37 s.", "r²SCAN single point, 11 runs (spin-polarised): from 7 s (14 atoms, 6×6×6 k-mesh, light settings) to 43 s (28 atoms, 108 k-points, light settings) on 16 vCPUs (AMD EPYC), summing to 4.2 min.", "r²SCAN relaxation (14 atoms, 196 k-points, spin-polarised, 6 steps): 17 s on 16 vCPUs (AMD EPYC).", "r²SCAN single point with band energies, 3 runs (28 atoms, spin-polarised): from 27 s (64 k-points, bands at 10 k-points) to 56 s (242 k-points, bands at 68 k-points) on 16 vCPUs, summing to 1.9 min.", "r²SCAN+SOC single point with band energies (28 atoms, 64 k-points, bands at 10 k-points): 3.4 min on 16 vCPUs (AMD EPYC).", "Together these used 2.7 vCPU-hours."]}}